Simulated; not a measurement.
{"formula": "NbSe4", "space_group": "P4/mcc", "property": "Bader charges", "method": {"name": "r²SCAN, with Bader's analysis of the density", "program": "our DFT code", "known_error": "In our tests on over 100 crystals, our DFT code's and VASP's mean charges of an element differed by 0.01 e in the median, and by about 0.3 e at most, in perchlorates, where our DFT code's match a calculation with all the electrons."}, "notes": ["A Bader charge is not an oxidation state: in a salt it's usually smaller, and in an alloy it also counts how the atoms share the space.", "Our own script averages the atoms' charges, and gives any maximum of the density on a bond between two like atoms of a non-metal or metalloid to those atoms.", "Electrons between the atoms, as in an electride, count as an atom's unless the density has a maximum there."], "caution": "The crystal's structure or ground state is in some doubt; see the notes after the results.", "structure": {"cell": {"a": 5.951, "c": 6.445}, "sites": [["Nb", "2a", 0, 0, 0.25], ["Se", "8m", 0.1344, 0.3367, 0]], "relaxed_in": "r²SCAN", "starting_structure": "a calculated one from the Materials Project"}, "values": {"mean_charges_e": {"Nb": 1.58, "Se": -0.39}, "mean_basin_volumes_Å3": {"Nb": 13.0, "Se": 25.2}}, "ground_state": {"method": "r²SCAN", "program": "our DFT code", "energy_above_hull_meV_per_atom": 49, "magnetic_order": "none"}, "notes_on_the_results": {"notes": ["The remaining notes are on the crystal's structure and ground state.", "Another structure of this formula, one from the Materials Project in space group P4/ncc, lies 10 meV per atom below the crystal."]}, "run_times": {"this_property": ["Our DFT code, r²SCAN single point with Bader charges (10 atoms, 360 k-points): 20 s on 4 vCPUs (AMD EPYC)."]}}